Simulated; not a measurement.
{"film": "amorphous GeS₂", "guest": "Rh", "method": "Plane-wave PAW DFT in our DFT code, at Γ, in fixed periodic cells with one added atom of the guest. Many starts were proposed by a learned potential, and r²SCAN found every structure here, with a cutoff of 330 eV, coarse grids and a held total spin. Energies are single points at those structures, with a free spin and the program's search for lower electronic states, in r²SCAN, r²SCAN+rVV10 and PBEsol at 570 eV, and in HSE06 and DD-PBE0 at 510 eV. (The cutoffs are smooth, and the program's warnings quote their upper ends, 10% higher.) Another method may prefer another site, spin or path than r²SCAN's. DD-PBE0 is PBE0 with 1/ε∞ of exact exchange, here 0.23. A full shell with a wide gap was tested for a magnetic state only in r²SCAN. There is no spin–orbit coupling, and no thermal or zero-point term. A cell's highest filled and lowest empty Kohn–Sham levels are given where they lie at the guest, shifted for its images, which can put them outside the gap.", "cells": "The film is modelled by 6 periodic cells, with no surface, which were chosen from 10 for a low energy and a wide gap. First a learned NEP potential quenched them from the melt at a median rate of about 0.5 K/ps under 0.3 GPa, and the learned PET-MAD-S 1.6 annealed those. r²SCAN, in an earlier build of our DFT code, then aged each by keeping whichever of over 100 local disturbances lowered it, and r²SCAN+rVV10 relaxed it to zero stress. This record uses 2 of them. ", "check_against_measurements": "We found no measured energy of solution or charge level to check these against. In As₂Se₃, cells with Cu, Ag or Au are stablest at −1 at mid-gap, while tracers of all three drift as about +1 in the real glass. In HSE06, +1 lies under 0.1 eV higher (4% of the gap or less). The guest's Bader charge is nearly the same at both, so the glass holds the two further electrons. Ten ions' bonds in silica, two silicate glasses and As₂Se₃ were a mean of 3.7% from those in X-ray absorption, and mostly too long, which missed our mark of 3%. The measured ions have compensating charges nearby, which these lack, and six are in a glass of another composition.", "known_errors": "Cells scatter by a median 0.14 eV, and in 10 trials another seed's first search moved the stablest energy by a mean of 0.15 eV (each about 6% of a typical one), and at worst by 0.65 eV. In cells four times as large, 9 energies at charge +1 moved by a mean of 0.02 eV (about 1%), 16 at +2 by 0.10 eV (2%), and 10 at higher charges by 0.25 eV (5%), and at worst by 0.53 eV. About a tenth of charged sites have a potential that is centred away from the guest, and can be further off. VASP's r²SCAN, at the same structures, differed from 21 energies of solution by a mean of 0.04 eV (1.5%). A search twice as hard found a site over 0.1 eV lower for 16 of 81 charges, and ended that much higher for 3. Real films have rarer and deeper sites, and other defects, than a few small cells do, and their density may differ.", "film_alone": {"atoms_in_a_cell": {"Ge": 34, "S": 68}, "density_g_per_cm3": 2.77, "r²SCAN_permittivity_at_Γ_as_a_median_of_three_cells": {"static": 6.29, "optical": 4.33}, "flaws_summed_over_these_cells": {"Ge with 2 bonds": 3, "Ge with 3 bonds": 2}}, "definitions": "An energy of solution is that of moving one atom from its own crystal (fcc Rh, relaxed in each semilocal method on a dense mesh), or from the vacuum, to the lowest site found in a cell. Any electrons go to or from the middle of that method's gap. A real contact sets another Fermi level, and each eV higher adds the charge × 1 eV, so a negative energy needn't mean that the metal dissolves. A charge is the whole cell's, and needn't be the guest's oxidation state. Its images are corrected by Kumagai and Oba's scheme. Charges from −1 to +3 were tried. A learned potential relaxed over 100 starts in a cell, in its voids and its bonds, and at each charge r²SCAN relaxed the lowest few and some others. The guest replaces no atom, so a slow reaction with the film could end lower. A charge has values only if r²SCAN leaves no loose electron, hole or spin in the film in at least half of the cells, though the film's own bonds may take up or give a pair of electrons. A level under 0 or over the gap lies in a band. Two of the film's atoms count as bonded up to 0.33 Å over their covalent radii's sum, unless both are Si, Ge, B or P and they share two or more N, O or C neighbours. A bond is listed as broken or made only if their distance also changes by over 0.5 Å, and a metal's contacts with metals, Si or Ge aren't listed.", "stablest_charge_at_mid-gap": {"r²SCAN": "−1", "r²SCAN+rVV10": "−1", "PBEsol": "−1", "HSE06": "0", "DD-PBE0": "0"}, "its_mean_energy_of_solution_eV": {"from_its_crystal": {"r²SCAN": -0.27, "r²SCAN+rVV10": -0.26, "PBEsol": -0.38}, "from_the_free_atom": {"r²SCAN": -5.68, "r²SCAN+rVV10": -6.05, "PBEsol": -7.05, "HSE06": -4.92, "DD-PBE0": -4.95}}, "references'_moments_μB": {"the_free_atom": 3.0}, "methods_agree_on": {"the_stablest_charge": false, "the_sign_from_its_crystal": true, "the_sign_from_the_free_atom": true}, "by_charge": {"−1": {"mean_from_its_crystal_eV": {"r²SCAN": -0.27, "r²SCAN+rVV10": -0.26, "PBEsol": -0.38}, "mean_from_the_free_atom_eV": {"r²SCAN": -5.68, "r²SCAN+rVV10": -6.05, "PBEsol": -7.05, "HSE06": -4.86, "DD-PBE0": -4.89}, "r²SCAN_lowest_sites": {"cell 1": {"from_its_crystal_eV": 0.03, "charge_correction_in_that_eV": 0.2, "film's_bonds_changed": {"broken": {"Ge–S": 2}}, "neighbours_Å": "S 2.34, Ge 2.35, S 2.37, Ge 2.40, S 2.52, S 2.60", "guest's_Bader_charge_e": 0.2, "cell's_moment_μB": 0, "atoms_within_3.6_Å_of_the_guest_xyz": "S -1.26 -0.94 -1.73; Ge -1.52 -1.19 1.34; S 1.39 1.01 -1.64; Ge -1.27 2.01 -0.28; S 1.15 1.02 2.00; S 1.68 -1.97 0.18; Ge 2.71 -0.71 -1.49"}, "cell 2": {"from_its_crystal_eV": -0.57, "charge_correction_in_that_eV": 0.15, "film's_bonds_changed": {"broken": {"Ge–S": 2}, "made": {"Ge–S": 1}}, "neighbours_Å": "Ge 2.32, S 2.36, S 2.41, Ge 2.41, Ge 2.44, S 2.47", "guest's_Bader_charge_e": -0.02, "cell's_moment_μB": 0, "highest_filled_level": {"share_on_the_guest": 0.22}, "atoms_within_3.6_Å_of_the_guest_xyz": "Ge 0.19 -1.55 -1.71; S -0.42 1.80 1.47; S 0.52 -1.30 1.96; Ge -1.54 -1.35 1.28; Ge 2.34 0.64 -0.16; S -0.45 0.60 -2.35"}}}, "0": {"mean_from_its_crystal_eV": {"r²SCAN": -0.22, "r²SCAN+rVV10": -0.18, "PBEsol": -0.03}, "mean_from_the_free_atom_eV": {"r²SCAN": -5.63, "r²SCAN+rVV10": -5.97, "PBEsol": -6.7, "HSE06": -4.92, "DD-PBE0": -4.95}, "r²SCAN_lowest_sites": {"cell 1": {"from_its_crystal_eV": -0.22, "film's_bonds_changed": {"broken": {"Ge–S": 1}}, "neighbours_Å": "S 2.33, Ge 2.33, S 2.39, S 2.49, S 2.75", "guest's_Bader_charge_e": 0.3, "cell's_moment_μB": 1.0, "guest's_Hirshfeld_moment_μB": 0.71, "highest_filled_level": {"share_on_the_guest": 0.4}, "lowest_empty_level": {"share_on_the_guest": 0.58}, "atoms_within_3.6_Å_of_the_guest_xyz": "S -1.77 0.60 1.39; Ge -0.73 -2.21 -0.16; S 1.54 -0.60 -1.73; S 1.40 2.02 0.40; S 1.00 -2.21 1.30; Ge 2.61 -2.41 -0.40"}, "cell 2": {"from_its_crystal_eV": -0.22, "film's_bonds_changed": {"broken": {"Ge–S": 2}, "made": {"Ge–S": 1}}, "neighbours_Å": "Ge 2.31, S 2.33, S 2.39, Ge 2.42, S 2.86, S 2.88", "guest's_Bader_charge_e": 0.08, "cell's_moment_μB": 1.0, "guest's_Hirshfeld_moment_μB": 0.3, "highest_filled_level": {"share_on_the_guest": 0.22}, "lowest_empty_level": {"share_on_the_guest": 0.29}, "atoms_within_3.6_Å_of_the_guest_xyz": "Ge -0.70 -1.06 -1.93; S 1.45 -1.76 0.52; S -1.18 2.01 -0.52; Ge -1.65 -0.90 1.52; S 1.26 -0.08 -2.57; S 2.20 1.73 0.68; Ge 2.54 -1.54 -1.38"}}}, "+1": {"mean_from_its_crystal_eV": {"r²SCAN": 0.03, "r²SCAN+rVV10": 0.06, "PBEsol": 0.01}, "mean_from_the_free_atom_eV": {"r²SCAN": -5.38, "r²SCAN+rVV10": -5.73, "PBEsol": -6.67, "HSE06": -4.64, "DD-PBE0": -4.67}, "r²SCAN_lowest_sites": {"cell 1": {"from_its_crystal_eV": 0.05, "charge_correction_in_that_eV": 0.16, "film's_bonds_changed": {"broken": {"Ge–S": 1}}, "neighbours_Å": "S 2.35, Ge 2.36, Ge 2.42, S 2.45, S 2.56, S 2.59", "guest's_Bader_charge_e": 0.18, "cell's_moment_μB": 0, "atoms_within_3.6_Å_of_the_guest_xyz": "S -0.99 -0.87 -1.95; Ge -1.74 -1.20 1.06; Ge -1.30 2.02 -0.33; S 0.86 0.92 2.11; S 1.47 -2.10 0.10; S 1.97 0.95 -1.39; Ge 2.62 -1.19 -1.63"}, "cell 2": {"from_its_crystal_eV": 0.01, "charge_correction_in_that_eV": 0.22, "film's_bonds_changed": {"broken": {"Ge–S": 2}, "made": {"Ge–S": 1}}, "neighbours_Å": "Ge 2.33, S 2.35, Ge 2.38, S 2.40, S 2.52, S 2.78", "guest's_Bader_charge_e": 0.17, "cell's_moment_μB": 0, "lowest_empty_level": {"share_on_the_guest": 0.22}, "atoms_within_3.6_Å_of_the_guest_xyz": "Ge -0.92 -1.13 -1.83; S 1.40 -1.80 0.54; Ge -1.31 -0.79 1.83; S -1.26 2.00 -0.42; S 1.05 -0.03 -2.29; S 2.05 1.71 0.77; Ge 2.48 -1.58 -1.36"}}}, "+2": {"mean_from_its_crystal_eV": {"r²SCAN": 1.52, "r²SCAN+rVV10": 1.53, "PBEsol": 1.35}, "mean_from_the_free_atom_eV": {"r²SCAN": -3.89, "r²SCAN+rVV10": -4.25, "PBEsol": -5.32, "HSE06": -2.88, "DD-PBE0": -2.9}, "r²SCAN_lowest_sites": {"cell 1": {"from_its_crystal_eV": 1.72, "charge_correction_in_that_eV": 0.67, "film's_bonds_changed": {"broken": {"Ge–S": 1}}, "neighbours_Å": "S 2.30, Ge 2.39, Ge 2.44, S 2.44, S 2.58, S 2.60", "guest's_Bader_charge_e": 0.21, "cell's_moment_μB": 1.0, "guest's_Hirshfeld_moment_μB": 0.16, "atoms_within_3.6_Å_of_the_guest_xyz": "S -0.99 -0.86 -1.89; Ge -1.72 -1.23 1.13; Ge -1.31 2.03 -0.29; S 0.84 0.90 2.10; S 1.49 -2.09 0.14; S 2.00 0.96 -1.36; Ge 2.66 -1.19 -1.59"}, "cell 2": {"from_its_crystal_eV": 1.31, "charge_correction_in_that_eV": 0.59, "film's_bonds_changed": {"broken": {"Ge–S": 2}, "made": {"Ge–S": 1}}, "neighbours_Å": "Ge 2.33, S 2.34, Ge 2.38, S 2.40, S 2.52, S 2.80", "guest's_Bader_charge_e": 0.17, "cell's_moment_μB": 1.0, "atoms_within_3.6_Å_of_the_guest_xyz": "Ge -0.91 -1.12 -1.83; S 1.43 -1.78 0.53; Ge -1.31 -0.80 1.82; S -1.27 2.00 -0.39; S 1.04 -0.01 -2.30; S 2.05 1.75 0.75; Ge 2.49 -1.55 -1.38"}}}, "+3": {"mean_from_its_crystal_eV": {"r²SCAN": 2.91, "r²SCAN+rVV10": 2.91, "PBEsol": 2.45}, "mean_from_the_free_atom_eV": {"r²SCAN": -2.5, "r²SCAN+rVV10": -2.88, "PBEsol": -4.23, "HSE06": -1.82, "DD-PBE0": -1.85}, "r²SCAN_lowest_sites": {"cell 1": {"from_its_crystal_eV": 2.82, "charge_correction_in_that_eV": 1.22, "film's_bonds_changed": {"broken": {"Ge–S": 1}, "made": {"Ge–S": 1}}, "neighbours_Å": "S 2.29, S 2.37, Ge 2.38, S 2.38, S 2.46", "guest's_Bader_charge_e": 0.33, "cell's_moment_μB": 0, "atoms_within_3.6_Å_of_the_guest_xyz": "S -2.22 -0.40 -0.35; S -0.59 1.06 2.04; Ge -0.66 1.95 -1.19; S 1.01 -0.92 -1.95; S 2.32 0.06 0.83; S 0.65 -3.00 1.11; Ge 1.44 0.54 2.89; Ge 2.02 0.94 -2.79"}, "cell 2": {"from_its_crystal_eV": 3.0, "charge_correction_in_that_eV": 1.38, "film's_bonds_changed": {"broken": {"Ge–S": 1}, "made": {"Ge–S": 1}}, "neighbours_Å": "S 2.31, S 2.38, S 2.39, S 2.39, S 2.58, Ge 2.99", "guest's_Bader_charge_e": 0.51, "cell's_moment_μB": 0.0, "guest's_Hirshfeld_moment_μB": 0.65, "atoms_within_3.6_Å_of_the_guest_xyz": "S 0.51 0.94 2.05; S -0.14 -1.10 -2.11; S 0.59 2.13 -0.89; S -0.50 -2.21 0.75; S -2.29 1.03 0.58; Ge 1.14 -2.62 -0.88; Ge -1.85 -2.29 -1.13; Ge -1.56 2.71 -0.78; Ge 1.54 2.81 1.22; S 3.06 -1.80 -0.21"}}}}, "doubts": ["Some of these results are doubtful; see the notes after them."], "notes_on_the_results": {"doubts": ["No lower charge than the stablest was tried.", "At charge −1 in cell 1, the guest binds to or undoes a flaw of the cell's own (Ge with 2 bonds), which may hold some of the charge, and may be rarer in a real film.", "At charge −1 in cell 1, the film is close to its structure at another charge, which ends 0.19 eV lower in r²SCAN once the guest is taken out, and that gain isn't counted here either.", "At charge −1 in cell 2, the guest binds to or undoes a flaw of the cell's own (Ge with 3 bonds), which may hold some of the charge, and may be rarer in a real film.", "At charge 0 in cell 1, the guest binds to or undoes a flaw of the cell's own (Ge with 2 bonds), which may hold some of the charge, and may be rarer in a real film.", "At charge 0 in cell 2, the guest binds to or undoes a flaw of the cell's own (Ge with 3 bonds), which may hold some of the charge, and may be rarer in a real film.", "At charge 0 in cell 2, the film ends 0.37 eV lower in r²SCAN once the guest is taken out again, and that gain isn't counted.", "At charge +1 in cell 1, the guest binds to or undoes a flaw of the cell's own (Ge with 2 bonds), which may hold some of the charge, and may be rarer in a real film.", "At charge +1 in cell 1, the film ends 0.19 eV lower in r²SCAN once the guest is taken out again, and that gain isn't counted.", "At charge +1 in cell 2, the guest binds to or undoes a flaw of the cell's own (Ge with 3 bonds), which may hold some of the charge, and may be rarer in a real film.", "At charge +1 in cell 2, the film ends 0.37 eV lower in r²SCAN once the guest is taken out again, and that gain isn't counted.", "At charge +2 in cell 1, the guest binds to or undoes a flaw of the cell's own (Ge with 2 bonds), which may hold some of the charge, and may be rarer in a real film.", "At charge +2 in cell 1, the charge may only just stay at the guest, as it didn't in the search's first look, which can have been at another site.", "At charge +2 in cell 1, the film is close to its structure at another charge, which ends 0.19 eV lower in r²SCAN once the guest is taken out, and that gain isn't counted here either.", "At charge +2 in cell 2, in r²SCAN, r²SCAN+rVV10, PBEsol, HSE06 and DD-PBE0, a hole lies in the film, or in a new bond between its anions.", "At charge +2 in cell 2, the guest binds to or undoes a flaw of the cell's own (Ge with 3 bonds), which may hold some of the charge, and may be rarer in a real film.", "At charge +2 in cell 2, the film ends 0.37 eV lower in r²SCAN once the guest is taken out again, and that gain isn't counted.", "At charge +3 in cell 1, the guest binds to or undoes a flaw of the cell's own (Ge with 2 bonds), which may hold some of the charge, and may be rarer in a real film.", "At charge +3 in cell 2, in r²SCAN, r²SCAN+rVV10, PBEsol, HSE06 and DD-PBE0, a hole lies in the film, or in a new bond between its anions.", "At charge +3 in cell 2, the state in r²SCAN, r²SCAN+rVV10, PBEsol, HSE06 and DD-PBE0 has a moment of about 0 μB, but the structure was found with 2.", "At charge +3 in cell 2, the guest binds to or undoes a flaw of the cell's own (Ge with 3 bonds), which may hold some of the charge, and may be rarer in a real film.", "At charge +3 in cell 2, the film ends 0.37 eV lower in r²SCAN once the guest is taken out again, and that gain isn't counted."]}, "run_times": ["the guest's starting places, by geometry alone, 2 runs: 18 to 19 s each on 4 vCPUs (Intel Xeon).", "relaxations with a learned potential, and not DFT, 20 runs (103 atoms): 5 to 24 s each on one shared H100.", "relaxations at each charge, in r²SCAN at the searches' cutoff, in our DFT code, 2 runs (103 atoms): 232 to 256 s each on one H100.", "single points in r²SCAN, then r²SCAN+rVV10, then PBEsol, with the search for lower states, in our DFT code, 12 runs (102 to 103 atoms): 80 to 740 s each on 8 vCPUs (AMD EPYC, AMD EPYC 9755, Intel Xeon).", "single points in HSE06, then DD-PBE0, with the search for lower states, in our DFT code, 2 runs (102 atoms): 15 to 22 s each on one H200.", "relaxations at each charge, in r²SCAN at the searches' cutoff, in our DFT code, 2 runs (103 atoms): 2,906 to 3,271 s each on 4 vCPUs (AMD EPYC 9755).", "single points in HSE06, then DD-PBE0, with the search for lower states, in our DFT code, 10 runs (103 atoms): 33 to 74 s each on one H100.", "relaxations of the film with the guest taken out, in r²SCAN at the searches' cutoff, in our DFT code, 2 runs (102 atoms): 704 to 856 s each on 4 vCPUs (AMD EPYC 9755).", "single points in r²SCAN, with the search for lower states, in our DFT code, 2 runs (102 atoms): 243 to 473 s each on 8 vCPUs (AMD EPYC 9755).", "the free atom in r²SCAN, in our DFT code (1 atoms): 34 s on 8 vCPUs (AMD EPYC).", "the free atom in r²SCAN+rVV10, in our DFT code (1 atoms): 91 s on 8 vCPUs (Intel Xeon).", "the free atom in PBEsol, in our DFT code (1 atoms): 21 s on 8 vCPUs (AMD EPYC).", "the free atom in HSE06, in our DFT code (1 atoms): 59 s on 8 vCPUs (Intel Xeon).", "the free atom in DD-PBE0, in our DFT code (1 atoms): 63 s on 8 vCPUs (Intel Xeon).", "the guest's own crystal, relaxed in r²SCAN, in our DFT code (1 atoms): 12 s on 8 vCPUs (AMD EPYC).", "the guest's own crystal, relaxed in r²SCAN+rVV10, in our DFT code (1 atoms): 25 s on 8 vCPUs (Intel Xeon).", "the guest's own crystal, relaxed in PBEsol, in our DFT code (1 atoms): 13 s on 8 vCPUs (AMD EPYC)."]}